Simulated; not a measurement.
{"formula": "Pb2(CO3)Cl2", "space_group": "P4/mbm", "property": "electronic permittivity and Born charges", "method": {"name": "HSE06 perturbation theory, with the ions held, on the structure from r²SCAN", "program": "dft", "known_error": "In our tests of HSE06 on 19 crystals without moments, the electronic permittivity was typically 2% from the measured one, and at worst 35% too low."}, "notes": ["The indices and the reflectance, at normal incidence, hold well below the gap and above the vibrations, and the polarisability is by Clausius and Mossotti's relation. A single permittivity is a mean over directions, and the single index and the reflectance follow from the mean electronic permittivity. The principal indices are listed lowest first, and the birefringence is their spread.", "Tensors have x along a and y in the plane of a and b, and a Born tensor is that of the atom at its site's listed position, with a row for each direction of the field. An element's sites are numbered in the structure's order.", "The structure's stability wasn't tested in HSE06.", "The values leave out spin–orbit coupling.", "The remaining notes are on the crystal's structure and ground state.", "The gap in r²SCAN is typically 20 to 30% too narrow, by our tests.", "With spin–orbit coupling a gap in r²SCAN is usually too narrow, so it needn't be nearer the real one than the gap without."], "structure": {"cell": {"a": 8.156, "c": 8.936}, "sites": [["Pb", "8k", 0.1656, 0.6656, 0.2587], ["C", "4g", 0.3222, 0.8222, 0], ["O", "4g", 0.2093, 0.7093, 0], ["O", "8k", 0.3725, 0.8725, 0.1276], ["Cl", "4e", 0, 0, 0.2412], ["Cl", "4h", 0.3516, 0.8516, 0.5]], "relaxed_in": "r²SCAN", "starting_structure": "a measured one from the Crystallography Open Database"}, "values": {"electronic_permittivity": 4.16, "refractive_index": 2.04, "principal_refractive_indices": [2.035, 2.035, 2.049], "birefringence": 0.015, "reflectance_below_the_gap": 0.117, "electronic_polarisability_Å3_per_formula_unit": 18.2, "electronic_permittivity_tensor": [[4.14, 0, 0], [0, 4.14, 0], [0, 0, 4.2]], "born_charges_e": [{"site": "Pb", "mean": 3.63, "tensor": [[3.51, -0.11, -0.01], [-0.11, 3.51, -0.01], [0.02, 0.02, 3.85]]}, {"site": "C", "mean": 2.34, "tensor": [[1.45, 1.38, 0], [1.38, 1.45, 0], [0, 0, 4.11]]}, {"site": "O1", "mean": -1.91, "tensor": [[-1.32, -0.93, 0], [-0.93, -1.32, 0], [0, 0, -3.1]]}, {"site": "O2", "mean": -2.06, "tensor": [[-1.63, -0.34, -0.52], [-0.34, -1.63, -0.52], [-0.59, -0.59, -2.93]]}, {"site": "Cl1", "mean": -1.75, "tensor": [[-2.35, 0.14, 0], [-0.14, -2.35, 0], [0, 0, -0.56]]}, {"site": "Cl2", "mean": -1.8, "tensor": [[-1.55, -0.35, 0], [-0.35, -1.55, 0], [0, 0, -2.3]]}]}, "measured": ["The measured refractive index is 2.143, for visible light polarised along c (quoted by Fleischer et al., U.S. Geological Survey Bulletin 1627, 1984).", "The measured refractive index is 2.116, for visible light polarised in the basal plane (quoted by Fleischer et al., U.S. Geological Survey Bulletin 1627, 1984).", "An index that is measured with visible or near-infrared light lies above its long-wavelength limit, and the more so the nearer the light is to the gap.", "Measured: refractive index 2.12 (phosgenite, at 589 nm, single listed index).", "Measured: refractive index 2.11 (phosgenite, at 589 nm).", "Measured: size of the birefringence 0.028 (phosgenite, at 589 nm)."], "ground_state": {"method": "r²SCAN", "program": "dft", "energy_above_hull_meV_per_atom": 0, "magnetic_order": "none"}, "run_times": {"this_property": ["HSE06 single point (32 atoms, 4 k-points): 11 s on 16 vCPUs (AMD EPYC).", "HSE06 DFPT permittivity and Born charges with their ground state (32 atoms, 4 k-points, further k-points of its own for the field's response): 63 s on 16 vCPUs (AMD EPYC).", "Together these used 20 vCPU-minutes."]}}